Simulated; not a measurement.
{"formula": "Ba3MgNb2O9", "space_group": "P-3m1", "property": "the electronic and static permittivities, Born charges and optical vibrations at Γ", "method": {"name": "a repeat of the dielectric response, starting from the crystal as relaxed in r²SCAN", "program": "VASP 6.6.1", "run_in": "r²SCAN", "the_first_calculation_was_run_in": "r²SCAN", "as_run": ["VASP calculated the response to a field from finite fields, and the vibrations at Γ from displacements in r²SCAN, for the crystal as our DFT code relaxed it."], "by_quantity": ["birefringence: r²SCAN, of the electrons alone, at long wavelengths; in size", "refractive index: r²SCAN, of the electrons alone, at long wavelengths"], "the_first_calculation_in_general": "Perturbation theory gives the electronic permittivity and, except in most magnets, the Born charges. Where it can't take the ground state's functional, another stands in. Harmonic vibrations give the ions' part. Against measurements, r²SCAN's electronic permittivity was typically 5% off (HSE06's 2%), at worst 31% high or 66% low, and the top frequency 3%. Across 120 crystals, r²SCAN's static permittivity was typically 4% off below 20, and 21% above. Our DFT code gives the electrons' response and force constants. A repeat uses VASP. Our own scripts take slopes where runs give only forces or Berry phases, impose symmetry and sum rules, find the modes, and apply Gonze and Lee's formulas.", "caveats": ["VASP's response to a field is on a fixed k-mesh, and unlike our DFT code's has no test of its own error."]}, "notes": ["VASP calculated the response to a field from finite fields, and the vibrations at Γ from displacements in r²SCAN, for the crystal as our DFT code relaxed it.", "VASP's response to a field is on a fixed k-mesh, and unlike our DFT code's has no test of its own error. We set its finite fields up to 2.5 times as strong as those from which VASP warns of tunnelling."], "structure": {"cell": {"a": 5.785, "c": 7.1}, "sites": [["Ba", "1a", 0, 0, 0], ["Ba", "2d", "1/3", "2/3", 0.3331], ["Mg", "1b", 0, 0, 0.5], ["Nb", "2d", "1/3", "2/3", 0.8212], ["O", "3e", 0.5, 0, 0], ["O", "6i", 0.1718, 0.8282, 0.6745]], "relaxed_in": "r²SCAN", "starting_structure": "a measured one from the Crystallography Open Database"}, "values": {"electronic_permittivity": 4.46, "static_permittivity": 38.2, "refractive_index": 2.113, "birefringence": 0.032, "lowest_optical_vibration_at_Γ_in_cm⁻¹": 99, "highest_vibration_at_Γ_without_the_longitudinal_shift_in_cm⁻¹": 786, "highest_vibration_at_Γ_with_the_longitudinal_shift_in_cm⁻¹": 789}, "notes_on_the_results": {"notes": ["Electronic permittivity ε∞, with the ions held: 4.51 in the plane of a and b and 4.38 along c, with a mean of 4.46. Well below the gap and above the vibrations, the mean gives a refractive index of 2.113, and the birefringence is 0.032, with the lower index for a field along c.", "Born charges in e, as means over directions: Ba1 +2.71 (principal values +2.01, +3.06 and +3.06), Ba2 +2.78 (principal values +2.61, +2.61 and +3.10), Mg +2.86, Nb +6.50, O1 −2.94 (principal values −5.13, −1.87 and −1.81), O2 −2.55 (principal values −3.64, −2.02 and −2.01).", "Static permittivity, with the ions free and the cell held: 44.1 in the plane of a and b and 26.4 along c, with a mean of 38.2. Of the 33.7 that the ions add to the mean, 11.2 comes from the vibration at 139 cm⁻¹ (kinetic energy 44% O, 43% Ba and 13% Nb), 11.0 from that at 199 cm⁻¹ (57% O and 39% Nb) and 3.45 from that at 275 cm⁻¹ (41% Mg, 40% O and 18% Nb). The lowest vibration that adds 0.1 or more is at 99 cm⁻¹ (95% Ba), and adds 0.66. The polar vibrations' mean frequency, weighted by what each adds and taken over inverse squares, is 166 cm⁻¹.", "Optical vibrations at Γ, without the longitudinal shift, run from 99 to 786 cm⁻¹, and number 42. The lowest one's kinetic energy is 95% Ba, and the highest one's 99% O. With the field that a long polar wave brings, the highest frequency in any direction is 789 cm⁻¹."]}, "run_times": {"this_calculation": ["VASP, r²SCAN finite-field permittivity and Born charges with their ground state (15 atoms, 4×4×4 k-mesh): 77 min on 16 vCPUs (AMD EPYC).", "VASP, r²SCAN forces in one displaced cell for Γ phonons, 12 runs (15 atoms, 4×4×4 k-mesh): 1.8 to 4.0 min each on 16 vCPUs, summing to 30 min.", "Together these used 28 vCPU-hours."]}}